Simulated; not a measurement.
{"formula": "Cu3(PO4)F3", "space_group": "R3", "property": "Bader charges", "method": {"name": "r²SCAN+U (U = 3 eV on Cu), with Bader's analysis of the density", "program": "our DFT code", "known_error": "In our tests on over 100 crystals, our DFT code's and VASP's mean charges of an element differed by 0.01 e in the median, and by about 0.3 e at most, in perchlorates, where our DFT code's match a calculation with all the electrons."}, "notes": ["A Bader charge is not an oxidation state: in a salt it's usually smaller, and in an alloy it also counts how the atoms share the space.", "Our own script averages the atoms' charges, and gives any maximum of the density on a bond between two like atoms of a non-metal or metalloid to those atoms.", "The remaining notes are on the crystal's structure and ground state.", "In our tests on ten oxides and oxychlorides of divalent Cu, the gap in r²SCAN with a U missed measured ones by 0.4 eV on average, and was from 1.0 too narrow to 0.4 too wide.", "r²SCAN+U can choose the wrong magnetic order, or give one to a crystal that really has none."], "values": {"mean_charges_e": {"Cu": 1.35, "P": 3.85, "O": -1.44, "F": -0.71}, "mean_basin_volumes_Å3": {"Cu": 12.1, "P": 2.7, "O": 15.1, "F": 15.0}}, "structure": {"cell": {"a": 11.062, "c": 4.487}, "sites": [["Cu", "9b", 0.0319, 0.1866, 0], ["P", "3a", 0, 0, 0.5499], ["O", "3a", 0, 0, 0.1951], ["O", "9b", 0.0409, 0.8936, 0.6592], ["F", "9b", 0.1319, 0.3834, 0.9506]], "relaxed_in": "r²SCAN+U (U = 3 eV on Cu)", "starting_structure": "a calculated one from the Open Quantum Materials Database"}, "ground_state": {"method": "r²SCAN+U", "program": "our DFT code", "energy_above_hull_meV_per_atom": 140, "magnetic_order": "antiferromagnetic"}, "notes_on_the_results": {"notes": ["The basins leave out 9% of the cell, where the density is under 0.001 electrons per bohr³."]}, "run_times": {"this_property": ["Our DFT code, r²SCAN+U single point with Bader charges (22 atoms, 160 k-points, spin-polarised): 49 s on 16 vCPUs (AMD EPYC)."]}}